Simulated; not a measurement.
{"formula": "CsCeSnSe4", "space_group": "P2_1/m", "property": "Bader charges", "method": {"name": "r²SCAN+rVV10, with Bader's analysis of the density", "program": "our DFT code", "known_error": "In our tests on over 100 crystals, our DFT code's and VASP's mean charges of an element differed by 0.01 e in the median, and by about 0.3 e at most, in perchlorates, where our DFT code's match a calculation with all the electrons."}, "notes": ["A Bader charge is not an oxidation state: in a salt it's usually smaller, and in an alloy it also counts how the atoms share the space.", "Our own script averages the atoms' charges, and gives any maximum of the density on a bond between two like atoms of a non-metal or metalloid to those atoms.", "The values leave out spin–orbit coupling.", "The remaining notes are on the crystal's structure and ground state.", "r²SCAN leaves the 4f electron of trivalent Ce at the Fermi level, which can make an insulator a metal. A partly filled 4f shell has several states in r²SCAN, and a calculation can end in one that is up to 0.1 eV per atom above the lowest.", "r²SCAN+rVV10 can choose the wrong magnetic order, or give one to a crystal that really has none."], "caution": "The crystal's structure or ground state is in some doubt; see the notes after the results.", "values": {"mean_charges_e": {"Cs": 0.82, "Ce": 1.84, "Sn": 1.22, "Se": -0.97}, "mean_basin_volumes_Å3": {"Cs": 39.2, "Ce": 21.9, "Sn": 19.5, "Se": 37.8}}, "structure": {"cell": {"a": 7.024, "b": 7.178, "c": 9.746, "beta": 108.77}, "sites": [["Cs", "2e", 0.2573, 0.25, 0.4435], ["Ce", "2e", 0.2688, 0.25, 0.945], ["Sn", "2e", 0.7188, 0.25, 0.8286], ["Se", "2e", 0.9219, 0.25, 0.6609], ["Se", "2e", 0.947, 0.25, 0.0863], ["Se", "4f", 0.4736, 0.5176, 0.7937]], "relaxed_in": "r²SCAN+rVV10", "starting_structure": "a calculated one from the Alexandria database"}, "ground_state": {"method": "r²SCAN+rVV10", "program": "our DFT code", "energy_above_hull_meV_per_atom": 7, "magnetic_order": "antiferromagnetic", "kind_of_order_is_decided_in_this_method": false}, "notes_on_the_results": {"notes": ["The remaining notes are on the crystal's structure and ground state.", "The magnetic order is undecided, since the states that were compared may fill their orbitals differently.", "Beside the open 4f shell of trivalent Ce, the gap in r²SCAN+rVV10 usually opens at the 4f levels, and one of this size was typically a third of HSE06's in our tests."]}, "run_times": {"this_property": ["Our DFT code, r²SCAN+rVV10 single point with Bader charges, with its SCF unconverged (28 atoms, 48 k-points, spin-polarised): 12 min on 16 vCPUs (Intel Xeon).", "Our DFT code, r²SCAN+rVV10 single point with Bader charges (28 atoms, 48 k-points, spin-polarised): 16 min on 32 vCPUs (Intel Xeon).", "Together these used 12 vCPU-hours."]}}